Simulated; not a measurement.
{"formula": "LaY2Cu2Al7", "space_group": "R-3m", "property": "surface energy and work function", "of": {"face": "(1 0 -1 1)", "terminations": ["Cu, with 2 Al at 0.39 Å beneath it as cut", "Y, with Al at 0.32 Å beneath it as cut"]}, "method": {"name": "r²SCAN on a slab", "program": "dft", "known_error": "In our r²SCAN tests, work functions were 0.2 eV too low on average and up to 0.7 (37 faces of 16 crystals), and five elements' mean surface energies within 21% of measurement; compounds' are untested."}, "notes": ["The surface stress is rough: in our test on one face of a metal, it went from 0.8 to 1.9 N/m with the mesh and the thickness.", "The slab's two sides differ, so its energy and stress are their means, and any pair of numbers is in the order of the terminations.", "The slab is bare and stoichiometric. A learned potential (PET-OMat) chose its cut and starting positions, from which r²SCAN relaxed it, with its middle held. A reconstruction may have been missed, and no other thickness was tried."], "values": {"mean_surface_energy_J_per_m2": 1.39, "work_function_eV": [4.34, 3.26], "mean_tensile_surface_stress_averaged_over_directions_N_per_m": 1.3, "outer_atoms_move_out_from_slab_middle_A": [{"Cu": -0.34}, {"Y": -0.12}]}, "structure": {"cell": {"a": 5.531, "c": 25.616}, "sites": [["La", "3a", 0, 0, 0], ["Y", "6c", 0, 0, 0.1421], ["Cu", "6c", 0, 0, 0.3354], ["Al", "3b", 0, 0, 0.5], ["Al", "18h", 0.1637, 0.8363, 0.254]], "relaxed_in": "r²SCAN", "starting_structure": "a calculated one from the Open Quantum Materials Database", "slab": {"atoms": 36, "thickness_A": 14.1, "surface_cell": {"a": 5.53, "b": 9.12, "gamma": 107.7}}}, "ground_state": {"method": "r²SCAN", "program": "dft", "energy_above_hull_meV_per_atom": 0, "magnetic_order": "none"}, "notes_on_the_results": {"notes": ["The cut breaks 18.7 Y–Al (3.20 to 3.27 Å), 10.4 Al–Al (2.72 to 2.82 Å), 8.3 La–Al (3.43 Å), 6.2 La–Cu (3.19 Å), 4.2 Cu–Al (2.56 to 2.61 Å), 2.1 Cu–Cu (3.19 Å) and 2.1 Y–Y (3.43 Å) bonds per nm², for the two new faces together.", "Another cut of this face gives 1.47 J/m²."]}, "run_times": {"this_property": ["The learned potential PET-OMat, first guess at the structure, which DFT may not use (12 atoms): 9 s on 4 vCPUs (Intel Xeon).", "The learned potential PET-OMat, screening and relaxations of candidate slabs, 4 runs (at most 112 atoms): from 35 s (1 face) to 3.9 min (12 faces) on 16 vCPUs, summing to 6.0 min.", "r²SCAN relaxation in a fixed cell, 5 runs (cell with vacuum): from 21 s (24 atoms, 49 k-points, 4 steps) to 1.8 min (72 atoms, 16 k-points, 5 steps) on 16 vCPUs (Intel Xeon), summing to 5.5 min.", "r²SCAN single point, 10 runs: from 17 s (24 atoms, 100 k-points, cell with vacuum) to 2.4 min (72 atoms, 30 k-points, cell with vacuum) on 16 vCPUs (Intel Xeon), summing to 9.8 min.", "Together these used 5.7 vCPU-hours.", "These runs were for 5 cuts of its faces together."]}}